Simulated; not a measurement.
{"material": "amorphous SiO₂/largely crystalline HfO₂ with an oxide layer of 75% V and 25% Ge", "family": "dipole layers between amorphous silica and largely crystalline hafnia", "design": {"dopant": "Ge", "codopant": "V", "share": 75}, "added_cations_1e14_per_cm2": {"Ge": 1.81, "V": 5.44}, "method": "Learned potentials made this structure. NEP89 quenched the two films, and PET-MAD relaxed them, and then, with every mass set to 25 u, melted the middle of the stack at 5000 K, held it at 3200 K for 4.5 ps, cooled it to 1400 K in 9 ps and then to 100 K, and relaxed it. r²SCAN at 500 eV (PAW, Γ point, dipole correction) then relaxed it for up to 12 steps, towards 0.12 eV/Å. Atoms tagged 0 stayed where the potentials put them, and those tagged 2 moved as one body. The undoped stacks' and crystalline oxides' values were calculated beforehand in the DFT code, with the same PAW files. A threshold shift is the vacuum step of a blank, which is the same stack with a layer of HfO₂, less this stack's.", "check_against_measurements": "This method missed its check: for six elements, differences between mean shifts were 0.32 V off, where 0.25 was allowed and predicting no change gives 0.44. That supports a large change's direction, and not its size. The other quantities are unchecked. No measured shift was compared for Ge. No measured shift was compared for V.", "limits": "There is no silicon channel, gate metal or fixed charge, and the layer was put at the interface by hand. The potentials have no explicit long-range electrostatics. PET-MAD's energies favour large dipoles more than r²SCAN's do, so it probably exaggerates differences between layers. The slab's free faces can set its gap. The melt's height is fixed by an assumed volume for each oxide, which the added thickness mostly repeats.", "note": "This is one small glass. Its step scatters from glass to glass by 0.6 to 1.2 V, depending on the layer, so only the mean of many is a prediction. A state's shares are as the DFT code divides it among the atoms, and another division would give other shares.", "zero_of_the_shifts": "The blank only adds HfO₂ to HfO₂, which should shift nothing, yet its vacuum step lies 0.26 ± 0.05 V from that of the stack with no layer, for an unknown cause. So the zero of these shifts is unsure by about that much, and those from the blank were mostly more negative than the measured ones.", "threshold_shift_of_all_cells_V": {"mean": -0.283, "standard_error": 0.065, "cells": 126, "mean_from_the_stack_with_no_layer": -0.012}, "r2SCAN": {"vacuum_step_hafnia_less_silica_eV": -1.865, "slab_gap_eV": 2.561, "highest_filled_state_shares": {"O": 0.92, "Si": 0.0, "Hf": 0.04, "Ge": 0.0, "V": 0.03}, "lowest_empty_state_shares": {"O": 0.25, "Si": 0.0, "Hf": 0.04, "Ge": 0.0, "V": 0.71}, "threshold_shift_V": 0.513, "largest_force_left_eV_per_angstrom": 0.043, "dopants": {"Ge": {"effective_coordination_number": 3.97, "oxygen_bond_angstrom": 1.761, "share_of_its_oxygens_on_Si": 0.25, "share_of_its_oxygens_on_Hf": 0.62}, "V": {"effective_coordination_number": 3.94, "oxygen_bond_angstrom": 1.721, "share_of_its_oxygens_on_Si": 0.21, "share_of_its_oxygens_on_Hf": 0.67}}, "Si_O_Si_bridges": 43, "oxygens_on_one_Si": 10, "O_O_bonds": 0}, "structure_from_the_learned_potentials": {"cell_angstrom": [10.5, 10.5, 30.0], "elements": "O O O O Si O O Si O Si O Si O O O O O Si Si O O Si Si Si O Si O O O Si O O O Si Si O O O Si O Si O O Si O Si O O Si O O O O O Si O O O O O O Si O Si Si O O O Si O O Si O O Hf O O O O O Hf O Hf Hf O O O Hf Hf O Hf Hf O O Hf Hf O O O O O O O O O Hf O O Hf Hf O O O O O O O Hf O O O Hf Hf Hf O Hf Hf O O O Hf O O O Hf O O O Hf O Hf O Hf O O O Ge O O O V V O O V O O Ge O O O O O O V O V O O O V", "tags": "111010101100111010101010011111110101000001110000000000011001110011110001112212122212112122222111111122121221212212112121112111222212211221112122111111111111111111111111111", "positions_angstrom": [[3.008, 7.135, 14.0], [7.708, 8.366, 9.834], [10.036, 2.52, 12.193], [5.884, 2.443, 5.738], [0.764, 1.727, 12.919], [0.564, 1.267, 5.653], [6.81, 1.973, 12.553], [8.22, 1.629, 8.538], [8.796, 6.055, 9.613], [3.655, 5.304, 10.787], [4.979, 0.571, 7.504], [3.121, 4.092, 7.921], [6.563, 9.96, 11.788], [0.483, 9.084, 10.149], [0.905, 8.213, 12.664], [8.508, 2.124, 5.499], [9.084, 9.315, 11.9], [9.2, 8.319, 6.115], [1.376, 8.067, 9.243], [8.0, 7.351, 5.509], [5.766, 1.078, 10.014], [5.835, 0.018, 8.757], [7.63, 8.795, 11.407], [1.862, 1.843, 9.015], [3.276, 1.653, 5.869], [4.313, 7.753, 9.339], [8.534, 2.104, 10.046], [3.159, 4.927, 9.294], [10.292, 5.984, 11.87], [1.902, 8.914, 16.798], [10.359, 4.106, 10.071], [0.843, 6.551, 9.496], [7.012, 6.582, 7.786], [10.22, 5.691, 10.274], [3.934, 6.487, 6.408], [2.868, 8.285, 9.825], [9.583, 1.3, 7.735], [5.411, 6.386, 5.714], [4.66, 1.943, 6.688], [0.157, 7.94, 5.466], [6.974, 6.236, 6.185], [0.783, 0.212, 12.348], [3.093, 1.92, 10.041], [9.968, 2.635, 10.589], [1.915, 0.639, 7.924], [9.534, 1.0, 6.132], [1.792, 3.168, 8.053], [2.84, 7.321, 5.549], [8.152, 7.243, 8.747], [7.395, 0.229, 8.35], [2.162, 9.77, 5.663], [4.149, 7.168, 7.85], [7.429, 4.682, 5.867], [3.195, 5.057, 6.633], [1.643, 8.293, 6.046], [4.43, 1.267, 12.18], [4.689, 6.569, 10.441], [9.048, 9.944, 5.864], [7.467, 2.858, 7.78], [2.47, 5.782, 11.791], [4.175, 3.881, 11.433], [5.937, 0.945, 11.633], [4.41, 3.12, 7.777], [1.981, 0.748, 6.278], [3.457, 2.402, 11.554], [0.57, 1.656, 9.943], [5.293, 9.052, 9.196], [2.145, 2.476, 12.495], [7.337, 3.072, 6.172], [9.196, 7.953, 7.718], [1.437, 8.235, 7.643], [0.19, 9.35, 11.736], [0.74, 5.973, 14.332], [2.456, 7.107, 19.436], [2.221, 0.488, 24.106], [0.469, 6.887, 24.53], [3.883, 2.626, 17.656], [2.224, 9.735, 22.522], [5.933, 3.38, 18.791], [5.722, 9.742, 22.518], [9.22, 0.489, 24.104], [5.722, 7.215, 22.719], [0.968, 2.094, 19.303], [5.721, 0.492, 24.102], [4.184, 5.968, 20.834], [1.856, 9.496, 18.306], [5.721, 1.965, 22.712], [7.397, 1.896, 18.981], [7.472, 8.329, 23.002], [7.472, 4.446, 24.475], [5.721, 5.741, 24.107], [0.473, 3.074, 23.004], [3.972, 4.446, 24.479], [9.401, 9.138, 18.849], [6.93, 6.516, 13.826], [9.766, 6.592, 16.209], [7.434, 0.556, 20.619], [5.531, 7.33, 14.973], [1.806, 10.193, 15.789], [2.104, 3.867, 19.242], [0.471, 4.444, 24.475], [9.222, 7.21, 22.709], [0.733, 7.87, 16.461], [7.474, 6.889, 24.529], [7.669, 8.533, 20.828], [7.472, 3.079, 23.001], [2.221, 7.207, 22.716], [7.671, 2.18, 16.953], [3.97, 8.327, 23.006], [9.307, 10.328, 20.53], [7.472, 9.697, 24.477], [0.47, 9.694, 24.473], [7.421, 3.242, 20.869], [2.221, 1.958, 22.714], [9.301, 6.518, 18.159], [4.274, 3.247, 20.767], [3.969, 6.887, 24.534], [5.845, 4.721, 20.348], [9.222, 1.96, 22.714], [9.402, 1.513, 19.335], [0.323, 3.264, 20.909], [2.045, 9.44, 20.248], [3.971, 3.078, 23.004], [5.068, 4.143, 16.931], [3.957, 8.945, 20.867], [9.171, 7.274, 19.903], [2.221, 5.738, 24.107], [5.721, 4.493, 22.52], [3.971, 1.638, 24.53], [3.973, 9.696, 24.479], [2.042, 5.3, 20.504], [7.47, 1.639, 24.528], [9.219, 9.738, 22.519], [9.556, 0.141, 16.295], [5.918, 9.631, 20.32], [9.222, 4.487, 22.518], [0.471, 1.636, 24.533], [6.408, 4.719, 13.218], [9.13, 4.294, 20.373], [0.064, 5.843, 20.474], [9.221, 5.74, 24.101], [8.248, 8.258, 16.562], [0.472, 8.324, 23.001], [2.224, 4.486, 22.523], [0.727, 0.476, 20.612], [6.979, 4.874, 16.566], [4.231, 7.033, 19.336], [0.292, 8.474, 20.863], [7.692, 5.814, 20.374], [5.452, 3.066, 15.14], [1.195, 6.5, 12.871], [8.579, 9.654, 17.339], [0.527, 1.822, 14.502], [9.771, 4.522, 16.307], [4.128, 2.19, 19.291], [3.343, 8.154, 16.593], [7.221, 10.378, 18.07], [0.608, 0.948, 15.992], [2.818, 1.14, 19.678], [0.893, 1.96, 17.347], [8.619, 3.772, 18.531], [8.07, 3.249, 14.717], [7.136, 7.511, 12.208], [3.832, 5.387, 15.975], [3.886, 7.005, 15.356], [4.937, 5.587, 18.521], [8.287, 3.781, 16.703], [5.324, 0.938, 19.404], [5.473, 8.187, 18.986], [8.634, 6.587, 14.605], [6.643, 3.151, 13.91]]}, "structure_after_r2SCAN": {"cell_angstrom": [10.5, 10.5, 30.0], "elements": "O O O O Si O O Si O Si O Si O O O O O Si Si O O Si Si Si O Si O O O Si O O O Si Si O O O Si O Si O O Si O Si O O Si O O O O O Si O O O O O O Si O Si Si O O O Si O O Si O O Hf O O O O O Hf O Hf Hf O O O Hf Hf O Hf Hf O O Hf Hf O O O O O O O O O Hf O O Hf Hf O O O O O O O Hf O O O Hf Hf Hf O Hf Hf O O O Hf O O O Hf O O O Hf O Hf O Hf O O O Ge O O O V V O O V O O Ge O O O O O O V O V O O O V", "tags": "111010101100111010101010011111110101000001110000000000011001110011110001112212122212112122222111111122121221212212112121112111222212211221112122111111111111111111111111111", "positions_angstrom": [[3.207, 7.03, 13.942], [7.714, 8.378, 9.817], [10.092, 2.454, 12.197], [5.884, 2.443, 5.738], [0.864, 1.674, 12.857], [0.564, 1.267, 5.653], [6.956, 1.81, 12.475], [8.22, 1.629, 8.538], [8.808, 6.072, 9.635], [3.754, 5.278, 10.746], [4.979, 0.571, 7.504], [3.121, 4.092, 7.921], [6.531, 9.836, 11.781], [0.493, 9.006, 10.142], [0.951, 8.168, 12.668], [8.508, 2.124, 5.499], [9.127, 9.345, 11.885], [9.2, 8.319, 6.115], [1.398, 8.012, 9.229], [8.0, 7.351, 5.509], [5.777, 1.048, 10.026], [5.835, 0.018, 8.757], [7.689, 8.758, 11.398], [1.862, 1.843, 9.015], [3.276, 1.653, 5.869], [4.338, 7.741, 9.335], [8.54, 2.08, 10.052], [3.179, 4.924, 9.287], [10.398, 5.946, 11.842], [2.2, 8.704, 16.664], [10.336, 4.073, 10.067], [0.868, 6.489, 9.442], [7.012, 6.582, 7.786], [10.239, 5.662, 10.245], [3.934, 6.487, 6.408], [2.882, 8.221, 9.842], [9.583, 1.3, 7.735], [5.411, 6.386, 5.714], [4.66, 1.943, 6.688], [0.157, 7.94, 5.466], [6.974, 6.236, 6.185], [0.898, 0.165, 12.27], [3.122, 1.901, 10.013], [9.974, 2.601, 10.596], [1.915, 0.639, 7.924], [9.534, 1.0, 6.132], [1.792, 3.168, 8.053], [2.84, 7.321, 5.549], [8.152, 7.243, 8.747], [7.395, 0.229, 8.35], [2.162, 9.77, 5.663], [4.149, 7.168, 7.85], [7.429, 4.682, 5.867], [3.195, 5.057, 6.633], [1.643, 8.293, 6.046], [4.488, 1.26, 12.181], [4.773, 6.546, 10.405], [9.048, 9.944, 5.864], [7.467, 2.858, 7.78], [2.568, 5.771, 11.742], [4.266, 3.856, 11.387], [5.966, 0.846, 11.625], [4.41, 3.12, 7.777], [1.981, 0.748, 6.278], [3.529, 2.388, 11.51], [0.581, 1.636, 9.944], [5.292, 9.051, 9.184], [2.205, 2.485, 12.428], [7.337, 3.072, 6.172], [9.196, 7.953, 7.718], [1.437, 8.235, 7.643], [0.238, 9.308, 11.722], [0.972, 5.818, 14.262], [2.798, 6.844, 19.304], [2.577, 0.165, 23.948], [0.825, 6.563, 24.372], [4.211, 2.348, 17.52], [2.581, 9.412, 22.364], [6.277, 3.073, 18.624], [6.078, 9.419, 22.36], [9.576, 0.166, 23.946], [6.078, 6.892, 22.561], [1.343, 1.782, 19.177], [6.077, 0.169, 23.945], [4.528, 5.659, 20.705], [2.118, 9.28, 18.175], [6.077, 1.642, 22.555], [7.768, 1.602, 18.792], [7.828, 8.006, 22.844], [7.828, 4.123, 24.317], [6.077, 5.418, 23.949], [0.829, 2.751, 22.846], [4.329, 4.122, 24.321], [9.703, 8.848, 18.71], [7.183, 6.342, 13.738], [10.091, 6.347, 16.045], [7.787, 0.245, 20.433], [5.788, 7.192, 14.847], [2.159, 9.986, 15.647], [2.468, 3.573, 19.124], [0.828, 4.121, 24.317], [9.578, 6.887, 22.551], [1.019, 7.679, 16.328], [7.831, 6.566, 24.371], [8.012, 8.222, 20.684], [7.828, 2.755, 22.843], [2.578, 6.884, 22.558], [8.092, 1.897, 16.77], [4.326, 8.004, 22.848], [9.667, 10.033, 20.386], [7.828, 9.373, 24.319], [0.826, 9.371, 24.315], [7.775, 2.93, 20.71], [2.578, 1.634, 22.556], [9.659, 6.22, 18.01], [4.65, 2.919, 20.614], [4.325, 6.564, 24.376], [6.196, 4.411, 20.193], [9.579, 1.637, 22.556], [9.763, 1.229, 19.195], [0.674, 2.953, 20.762], [2.397, 9.123, 20.101], [4.327, 2.755, 22.846], [5.348, 3.907, 16.798], [4.318, 8.612, 20.711], [9.516, 6.966, 19.748], [2.577, 5.415, 23.95], [6.077, 4.17, 22.362], [4.327, 1.314, 24.372], [4.329, 9.372, 24.321], [2.386, 5.012, 20.362], [7.826, 1.316, 24.37], [9.575, 9.415, 22.361], [9.937, -0.156, 16.169], [6.28, 9.324, 20.17], [9.578, 4.164, 22.36], [0.827, 1.312, 24.375], [6.608, 4.563, 13.117], [9.483, 3.977, 20.221], [0.413, 5.536, 20.324], [9.577, 5.417, 23.943], [8.562, 7.975, 16.422], [0.828, 8.001, 22.843], [2.58, 4.163, 22.365], [1.087, 0.169, 20.48], [7.274, 4.612, 16.46], [4.577, 6.753, 19.222], [0.637, 8.17, 20.704], [8.043, 5.497, 20.226], [5.713, 2.834, 15.04], [1.314, 6.455, 12.808], [8.92, 9.371, 17.184], [0.733, 1.68, 14.453], [10.084, 4.265, 16.136], [4.498, 1.879, 19.135], [3.638, 7.927, 16.521], [7.561, 10.12, 17.865], [0.943, 0.72, 15.867], [3.196, 0.825, 19.547], [1.248, 1.714, 17.226], [8.948, 3.502, 18.377], [8.331, 3.068, 14.551], [7.339, 7.414, 12.175], [4.148, 5.187, 15.829], [4.155, 6.823, 15.242], [5.264, 5.303, 18.399], [8.609, 3.534, 16.557], [5.678, 0.619, 19.234], [5.834, 7.888, 18.838], [8.9, 6.344, 14.492], [6.877, 2.996, 13.8]]}, "run_times": ["melt and quench of 2 cells with the learned potential PET-MAD, 64 runs (171 atoms): 2,425 to 5,981 s each on 4 vCPUs (AMD EPYC, Intel Xeon).", "r²SCAN relaxation, 128 runs (171 atoms): 120 to 1,253 s each on 16 vCPUs (AMD EPYC, Intel Xeon).", "HSE06 single point, 4 runs (171 atoms): 640 to 1,909 s each on 16 vCPUs (AMD EPYC, Intel Xeon)."]}